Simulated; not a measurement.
{"formula": "AuScS2", "space_group": "P2/c", "property": "spin–orbit splittings at the band edges", "method": {"name": "r²SCAN with spin–orbit coupling", "program": "dft", "known_error": "In our tests on 11 semiconductors with no atom heavier than tellurium, r²SCAN's split-off energies were typically 5% under the measured ones (in Carrier and Wei, arXiv:cond-mat/0403409), while its gaps are usually too narrow, and its spin splittings have had only one test against measurement (Sakano et al., arXiv:1205.3005)."}, "notes": ["The bands, and so the gap, were made self-consistent with spin–orbit coupling, with no atom moved.", "The crystal has an inversion, which with time reversal keeps every level twofold, so no band's spins are split.", "Coordinates of k are in the reciprocal axes of the conventional cell.", "The remaining notes are on the crystal's structure and ground state.", "The gap in r²SCAN is typically 20 to 30% too narrow, by our tests."], "structure": {"cell": {"a": 7.023, "b": 3.821, "c": 6.576, "beta": 100.47}, "sites": [["Au", "2a", 0, 0, 0], ["Sc", "2f", 0.5, 0.2351, 0.25], ["S", "4g", 0.3027, 0.2557, 0.5443]], "relaxed_in": "r²SCAN", "starting_structure": "a calculated one from the Alexandria database"}, "values": {"r²SCAN_gap_without_the_coupling_eV": 1.17, "r²SCAN_gap_with_the_coupling_eV": 1.07, "valence_top_at": "near k = (0, 0.39, 0)", "conduction_bottom_at": "near k = (0.46, 0.5, −0.52)", "valence_spin_splitting_meV": 0, "valence_spin_splitting_coefficient_α_eV_Å": 0, "conduction_spin_splitting_meV": 0, "conduction_spin_splitting_coefficient_α_eV_Å": 0}, "ground_state": {"method": "r²SCAN", "program": "dft", "energy_above_hull_meV_per_atom": 47, "magnetic_order": "none"}, "notes_on_the_results": {"notes": ["Without the coupling, neither edge is a threefold level that lies clear of the other bands, so no split-off energy is given."]}, "run_times": {"this_property": ["r²SCAN+SOC single point with band energies (8 atoms, 54 k-points, with a search for the band edges over many further k-points): 13 s on 16 vCPUs (Intel Xeon)."]}}